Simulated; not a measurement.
{"formula": "Sr2DySbO6", "space_group": "P2_1/c", "property": "infrared spectrum", "method": {"name": "r²SCAN, from the harmonic vibrations at Γ and the Born charges", "program": "our DFT code", "known_error": "In our tests of r²SCAN on 200 measured infrared and Raman lines of 41 crystals, half of the frequencies were within 1.6% and nine in ten within 7%, soft ones worst, but no intensity was compared with a measurement; none of those tests used our PAW files with 4f in the core."}, "notes": ["By symmetry, the optical modes are 12Ag + 12Bg, seen in Raman spectra alone; and 17Au + 16Bu, seen in infrared spectra alone.", "Only a few kinds of bond are examined in naming a mode's motion, so it may also stretch others.", "The lines are at their harmonic, transverse frequencies. Stability away from Γ wasn't calculated. Intensities are areas, averaged over directions and for a mole of the formula as it's written. A relative one has the largest as 100, and is null where symmetry forbids the line. Brackets give the direction of the field that is absorbed. Only the main shares of the kinetic energy are given.", "The values leave out spin–orbit coupling.", "The remaining notes are on the crystal's structure and ground state.", "Dy is calculated as trivalent, with its 4f electrons held in the core, so their moment and levels are left out. Its PAW file is pslibrary's, regenerated with an added f projector that was set by agreement with VASP.", "The gap in r²SCAN is usually too narrow, but the 4f levels that are left out, above all Pr's and Tb's, can really lie inside a wide gap, and make the real one narrower still.", "The ground state's values with spin–orbit coupling are our DFT code's without it, plus the changes that VASP finds in r²SCAN, since our DFT code can't add it with our PAW files that hold 4f electrons in the core."], "caution": "Some of these results are doubtful; see the notes after them.", "values": {"infrared_active_lines": 33, "strongest_line_cm-1": 352, "its_intensity_km_per_mol": 980, "total_intensity_km_per_mol": 7693, "highest_polar_longitudinal_frequency_cm-1": 716, "lines": [{"frequency_cm-1": 88, "symmetry": "Au (∥ b)", "relative_intensity": 0, "raman_active": false, "kinetic_energy": "Sr 43%, Dy 35%"}, {"frequency_cm-1": 92, "symmetry": "Bu (⊥ b)", "relative_intensity": 1, "raman_active": false, "kinetic_energy": "Dy 49%, Sr 43%"}, {"frequency_cm-1": 99, "symmetry": "Ag", "relative_intensity": null, "raman_active": true, "kinetic_energy": "Sr 79%, O 21%"}, {"frequency_cm-1": 103, "symmetry": "Au (∥ b)", "relative_intensity": 3, "raman_active": false, "kinetic_energy": "Sr 73%, Dy 18%"}, {"frequency_cm-1": 112, "symmetry": "Ag", "relative_intensity": null, "raman_active": true, "kinetic_energy": "Sr 57%, O 43%"}, {"frequency_cm-1": 112, "symmetry": "Bu (⊥ b)", "relative_intensity": 8, "raman_active": false, "kinetic_energy": "Sr 36%, Sb 35%, O 23%"}, {"frequency_cm-1": 114, "symmetry": "Bg", "relative_intensity": null, "raman_active": true, "kinetic_energy": "Sr 93%"}, {"frequency_cm-1": 122, "symmetry": "Au (∥ b)", "relative_intensity": 4, "raman_active": false, "kinetic_energy": "Sr 53%, Sb 23%"}, {"frequency_cm-1": 127, "symmetry": "Ag", "relative_intensity": null, "raman_active": true, "kinetic_energy": "Sr 94%"}, {"frequency_cm-1": 130, "symmetry": "Au (∥ b)", "relative_intensity": 0, "raman_active": false, "kinetic_energy": "Dy 75%, Sb 20%"}, {"frequency_cm-1": 133, "symmetry": "Bu (⊥ b)", "relative_intensity": 18, "raman_active": false, "kinetic_energy": "Sr 62%, Dy 19%"}, {"frequency_cm-1": 138, "symmetry": "Bg", "relative_intensity": null, "raman_active": true, "kinetic_energy": "Sr 89%"}, {"frequency_cm-1": 142, "symmetry": "Au (∥ b)", "relative_intensity": 16, "raman_active": false, "kinetic_energy": "Sr 62%"}, {"frequency_cm-1": 143, "symmetry": "Bg", "relative_intensity": null, "raman_active": true, "kinetic_energy": "O 89%"}, {"frequency_cm-1": 146, "symmetry": "Bu (⊥ b)", "relative_intensity": 13, "raman_active": false, "kinetic_energy": "Sr 62%, Dy 19%"}, {"frequency_cm-1": 151, "symmetry": "Bg", "relative_intensity": null, "raman_active": true, "kinetic_energy": "O 72%, Sr 28%"}, {"frequency_cm-1": 154, "symmetry": "Bg", "relative_intensity": null, "raman_active": true, "kinetic_energy": "Sr 66%, O 34%"}, {"frequency_cm-1": 171, "symmetry": "Ag", "relative_intensity": null, "raman_active": true, "kinetic_energy": "Sr 60%, O 40%"}, {"frequency_cm-1": 182, "symmetry": "Au (∥ b)", "relative_intensity": 17, "raman_active": false, "kinetic_energy": "Sb 39%, O 31%, Dy 29%"}, {"frequency_cm-1": 191, "symmetry": "Bu (⊥ b)", "relative_intensity": 36, "raman_active": false, "kinetic_energy": "Dy 56%, O 28%"}, {"frequency_cm-1": 193, "symmetry": "Bu (⊥ b)", "relative_intensity": 46, "raman_active": false, "kinetic_energy": "Dy 47%, O 30%, Sb 22%"}, {"frequency_cm-1": 198, "symmetry": "Au (∥ b)", "relative_intensity": 29, "raman_active": false, "kinetic_energy": "Dy 44%, O 29%, Sb 27%"}, {"frequency_cm-1": 200, "symmetry": "Bu (⊥ b)", "relative_intensity": 19, "raman_active": false, "kinetic_energy": "O 34%, Dy 31%, Sr 18%"}, {"frequency_cm-1": 212, "symmetry": "Au (∥ b)", "relative_intensity": 1, "raman_active": false, "kinetic_energy": "O 41%, Dy 28%, Sr 21%"}, {"frequency_cm-1": 215, "symmetry": "Ag", "relative_intensity": null, "raman_active": true, "kinetic_energy": "O 95%"}, {"frequency_cm-1": 247, "symmetry": "Ag", "relative_intensity": null, "raman_active": true, "kinetic_energy": "O 96%"}, {"frequency_cm-1": 252, "symmetry": "Au (∥ b)", "relative_intensity": 0, "raman_active": false, "kinetic_energy": "O 84%"}, {"frequency_cm-1": 255, "symmetry": "Au (∥ b)", "relative_intensity": 0, "raman_active": false, "kinetic_energy": "O 86%"}, {"frequency_cm-1": 264, "symmetry": "Bg", "relative_intensity": null, "raman_active": true, "kinetic_energy": "O 90%"}, {"frequency_cm-1": 271, "symmetry": "Bu (⊥ b)", "relative_intensity": 4, "raman_active": false, "kinetic_energy": "O 84%"}, {"frequency_cm-1": 275, "symmetry": "Bu (⊥ b)", "relative_intensity": 4, "raman_active": false, "kinetic_energy": "O 84%"}, {"frequency_cm-1": 304, "symmetry": "Au (∥ b)", "relative_intensity": 16, "raman_active": false, "kinetic_energy": "O 91%"}, {"frequency_cm-1": 324, "symmetry": "Bu (⊥ b)", "relative_intensity": 5, "raman_active": false, "kinetic_energy": "O 79%, Sb 18%"}, {"frequency_cm-1": 329, "symmetry": "Au (∥ b)", "relative_intensity": 72, "raman_active": false, "kinetic_energy": "O 49%, Sb 47%"}, {"frequency_cm-1": 339, "symmetry": "Ag", "relative_intensity": null, "raman_active": true, "kinetic_energy": "O 99%"}, {"frequency_cm-1": 342, "symmetry": "Bu (⊥ b)", "relative_intensity": 82, "raman_active": false, "kinetic_energy": "O 63%, Sb 34%"}, {"frequency_cm-1": 352, "symmetry": "Bu (⊥ b)", "relative_intensity": 100, "raman_active": false, "kinetic_energy": "O 66%, Sb 32%"}, {"frequency_cm-1": 366, "symmetry": "Bg", "relative_intensity": null, "raman_active": true, "kinetic_energy": "O 99%"}, {"frequency_cm-1": 373, "symmetry": "Bu (⊥ b)", "relative_intensity": 3, "raman_active": false, "kinetic_energy": "O 67%, Sb 26%"}, {"frequency_cm-1": 386, "symmetry": "Au (∥ b)", "relative_intensity": 1, "raman_active": false, "kinetic_energy": "O 70%, Sb 25%"}, {"frequency_cm-1": 395, "symmetry": "Bg", "relative_intensity": null, "raman_active": true, "kinetic_energy": "O 99%"}, {"frequency_cm-1": 405, "symmetry": "Ag", "relative_intensity": null, "raman_active": true, "kinetic_energy": "O 100%"}, {"frequency_cm-1": 410, "symmetry": "Ag", "relative_intensity": null, "raman_active": true, "kinetic_energy": "O 100%"}, {"frequency_cm-1": 438, "symmetry": "Bg", "relative_intensity": null, "raman_active": true, "kinetic_energy": "O 100%"}, {"frequency_cm-1": 455, "symmetry": "Au (∥ b)", "relative_intensity": 2, "raman_active": false, "kinetic_energy": "O 80%, Sb 16%"}, {"frequency_cm-1": 571, "symmetry": "Ag", "relative_intensity": null, "raman_active": true, "kinetic_energy": "O 100%", "motion": "stretches Sb–O"}, {"frequency_cm-1": 574, "symmetry": "Bg", "relative_intensity": null, "raman_active": true, "kinetic_energy": "O 100%", "motion": "stretches Sb–O"}, {"frequency_cm-1": 576, "symmetry": "Ag", "relative_intensity": null, "raman_active": true, "kinetic_energy": "O 100%", "motion": "stretches Sb–O"}, {"frequency_cm-1": 598, "symmetry": "Bu (⊥ b)", "relative_intensity": 9, "raman_active": false, "kinetic_energy": "O 94%", "motion": "stretches Sb–O"}, {"frequency_cm-1": 599, "symmetry": "Au (∥ b)", "relative_intensity": 18, "raman_active": false, "kinetic_energy": "O 93%", "motion": "stretches Sb–O"}, {"frequency_cm-1": 602, "symmetry": "Au (∥ b)", "relative_intensity": 70, "raman_active": false, "kinetic_energy": "O 94%", "motion": "stretches Sb–O"}, {"frequency_cm-1": 608, "symmetry": "Bu (⊥ b)", "relative_intensity": 89, "raman_active": false, "kinetic_energy": "O 94%", "motion": "stretches Sb–O"}, {"frequency_cm-1": 610, "symmetry": "Au (∥ b)", "relative_intensity": 12, "raman_active": false, "kinetic_energy": "O 94%", "motion": "stretches Sb–O"}, {"frequency_cm-1": 615, "symmetry": "Bu (⊥ b)", "relative_intensity": 85, "raman_active": false, "kinetic_energy": "O 95%", "motion": "stretches Sb–O"}, {"frequency_cm-1": 701, "symmetry": "Bg", "relative_intensity": null, "raman_active": true, "kinetic_energy": "O 99%", "motion": "stretches Sb–O"}, {"frequency_cm-1": 733, "symmetry": "Bg", "relative_intensity": null, "raman_active": true, "kinetic_energy": "O 100%", "motion": "stretches Sb–O"}, {"frequency_cm-1": 747, "symmetry": "Ag", "relative_intensity": null, "raman_active": true, "kinetic_energy": "O 100%", "motion": "stretches Sb–O"}]}, "structure": {"cell": {"a": 5.815, "b": 5.865, "c": 10.07, "beta": 125.04}, "sites": [["Sr", "4e", 0.2583, 0.0329, 0.7505], ["Dy", "2a", 0, 0, 0], ["Sb", "2d", 0.5, 0, 0.5], ["O", "4e", 0.1894, 0.02, 0.2651], ["O", "4e", 0.2683, 0.7007, 0.039], ["O", "4e", 0.3437, 0.2279, 0.0413]], "relaxed_in": "r²SCAN", "starting_structure": "a calculated one from the Materials Project"}, "ground_state": {"method": "r²SCAN", "program": "our DFT code", "energy_above_hull_meV_per_atom": 0, "magnetic_order_without_4f_moments": "none"}, "notes_on_the_results": {"notes": ["The second strongest line, at 608 cm⁻¹, is 89% as strong as the strongest, so a small error could make them change places.", "The Born charges, as means over directions and each element's atoms, are 2.47 for Sr, 4.14 for Dy, 4.85 for Sb and −2.32 for O. A line's dipole needn't follow from the mean Born charges, since their principal values run from −3.27 to −1.76 for O.", "The remaining notes are on the crystal's structure and ground state.", "Learned potentials relaxed some other structures of this formula and put them higher, and DFT didn't calculate them, so one may still be lower."]}, "run_times": {"this_property": ["Our DFT code, r²SCAN DFPT Γ-point phonons, permittivity and Born charges with their ground state (20 atoms, 36 k-points, 144-point k-mesh for the field's response in a reduced basis): 8.0 min on 16 vCPUs (AMD EPYC)."]}}